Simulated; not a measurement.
{"formula": "PrSi2", "space_group": "I4_1/amd", "property": "orbital make-up of the electronic states", "method": {"name": "r²SCAN, with Löwdin's projections of the states", "program": "our DFT code", "known_error": "In our tests on 61 crystals, our DFT code and VASP agreed within 0.05 eV on a centre and 1 point on a share nine times in ten, but another choice of orbitals often changes a share by 10 to 60% of itself, and typically moves a centre by 0.1 eV, or by 0.3 for an early metal's d and 0.7 for a metal's p."}, "notes": ["Our DFT code projects the states on free atoms' orbitals, made orthogonal by Löwdin's method, and our own script averages over energy, so counts and shares are approximate.", "A shell's centre is the mean energy of the middle 80% of its filled states, over all its element's atoms, and its marks are the means around their 10% and 90% points. Its count includes its share of the bonds, so a formally empty shell has one too.", "Energies are from the Fermi level, and states are counted down to −17 eV. A shell may have gaps between its marks, so its centre is a mean and needn't be a level. Weight in a distant band can pull a mark far out, and the centre too.", "Densities of states are of both spins, and are converged to about 5%, except beside narrow peaks and in dips. Those at the Fermi level are averaged over about 0.1 eV, so beside a steep edge they take in its tail.", "The rest of the states lies in shells that aren't named, such as most elements' outer s, or in no orbital, as between the atoms. Most metals' empty p shells aren't projected on, so their neighbours' counts and shares take in part of that weight.", "The d shell of Pr is wide enough to take in part of the neighbours' states, so its weight in the filled states and at the Fermi level can be too high.", "The remaining notes are on the crystal's structure and ground state.", "Pr is calculated as trivalent, with its 4f electrons held in the core, so their moment and levels are left out. Its PAW file is pslibrary's, regenerated with an added f projector that was set by agreement with VASP."], "caution": "The crystal's structure or ground state is in some doubt; see the notes after the results.", "structure": {"origin_choice": 2, "cell": {"a": 4.304, "c": 13.717}, "sites": [["Pr", "4a", 0, 0.75, 0.125], ["Si", "8e", 0, 0.25, 0.29]], "relaxed_in": "r²SCAN", "starting_structure": "a calculated one from the Materials Project"}, "values": {"filled_shells": {"Pr 5d": {"electrons_per_atom": 2.3, "centre_eV": -2.86, "lower_mark_eV": -8.3, "upper_mark_eV": -0.5}, "Si 3p": {"electrons_per_atom": 2.8, "centre_eV": -4.14, "lower_mark_eV": -8.4, "upper_mark_eV": -1.5}}, "states_at_the_fermi_level_per_eV_per_atom": 0.46, "mean_states_per_eV_per_atom_in_ranges_from_the_fermi_level": {"−1.5 to 0 eV": 0.3, "−0.3 to 0 eV": 0.42, "0 to 0.3 eV": 0.44, "0 to 1.5 eV": 0.53}, "shares_at_the_fermi_level_percent": {"Pr 5d": 40, "Si 3p": 33, "the rest": 26}, "states_at_the_fermi_level_per_eV_per_atom_of_its_element": {"Pr 5d": 0.55, "Si 3p": 0.23}}, "ground_state": {"method": "r²SCAN", "program": "our DFT code", "energy_above_hull_meV_per_atom": 10, "magnetic_order_without_4f_moments": "none"}, "notes_on_the_results": {"notes": ["Within 1.5 eV of the Fermi level the density of states, per eV and atom and averaged over about 0.1 eV, is highest (0.68) at +1.45 eV. Within 1.5 eV of the Fermi level it is lowest (0.20) at −1.40 eV.", "The remaining notes are on the crystal's structure and ground state.", "Learned potentials relaxed some other structures of this formula and put them higher, and DFT didn't calculate them, so one may still be lower."]}, "run_times": {"this_property": ["Our DFT code, r²SCAN single point with density of states (6 atoms, 9×9×9 k-mesh, 16×16×16 k-mesh for the density of states): 10 s on 16 vCPUs (AMD EPYC)."]}}